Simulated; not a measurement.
{"formula": "Cs2UNpS4", "space_group": "P2/m", "property": "orbital make-up of the electronic states", "method": {"name": "r²SCAN+rVV10, with Löwdin's projections of the states", "program": "our DFT code", "known_error": "In our tests on 61 crystals, our DFT code and VASP agreed within 0.05 eV on a centre and 1 point on a share nine times in ten, but another choice of orbitals often changes a share by 10 to 60% of itself, and typically moves a centre by 0.1 eV, or by 0.3 for an early metal's d and 0.7 for a metal's p."}, "notes": ["Our DFT code projects the states on free atoms' orbitals, made orthogonal by Löwdin's method, and our own script averages over energy, so counts and shares are approximate.", "A shell's centre is the mean energy of the middle 80% of its filled states, over all its element's atoms, and its marks are the means around their 10% and 90% points. Its count includes its share of the bonds, so a formally empty shell has one too.", "Energies are from the Fermi level, and states are counted down to −12 eV, or −17 for Cs 5p, U 6d, Np 6d and S 3p. A shell may have gaps between its marks, so its centre is a mean and needn't be a level. Weight in a distant band can pull a mark far out, and the centre too.", "In reality the 5f states of U and Np are much changed by spin–orbit coupling and by correlation, which are left out, so their figures are only a rough guide.", "Densities of states are of both spins, and are converged to about 5%, except beside narrow peaks and in dips. Those at the Fermi level are averaged over about 0.1 eV, so beside a steep edge they take in its tail.", "The empty d shell of Cs isn't projected on, though those of Ca, Sr and Ba are. So the other atoms' figures take in part of that weight, and can read up to about a fifth higher than they would beside one of those three.", "The rest of the states lies in shells that aren't named, such as most elements' outer s, or in no orbital, as between the atoms. Most metals' empty p shells aren't projected on, so their neighbours' counts and shares take in part of that weight.", "The d shells of U and Np are wide enough to take in part of the neighbours' states, so their weight in the filled states and at the Fermi level can be too high.", "These states are calculated without spin–orbit coupling, which would split Cs 5p.", "The remaining notes are on the crystal's structure and ground state.", "A partly filled 5f shell has several states in r²SCAN, and a calculation can end in one that is up to 0.1 eV per atom above the lowest, with another gap and another ranking of the magnetic orders.", "The ground state's moments on uranium and neptunium are the spins alone, without the orbital moments that spin–orbit coupling brings. The real moments on uranium and neptunium, and their order, may be quite different, or they may vanish.", "r²SCAN puts the filled 5f levels of uranium and neptunium too high and the empty ones too low, which can close a gap.", "r²SCAN+rVV10 can give a metal moments that are too large, or that the real one lacks, and can choose the wrong order."], "caution": "The crystal's structure or ground state is in some doubt; see the notes after the results.", "structure": {"cell": {"a": 7.212, "b": 4.157, "c": 8.381, "beta": 106.69}, "sites": [["Cs", "1a", 0, 0, 0], ["Cs", "1e", 0.5, 0.5, 0], ["U", "1f", 0, 0.5, 0.5], ["Np", "1g", 0.5, 0, 0.5], ["S", "2m", 0.2265, 0, 0.6852], ["S", "2n", 0.2702, 0.5, 0.314]], "relaxed_in": "r²SCAN+rVV10", "starting_structure": "a calculated one from the Alexandria database"}, "values": {"filled_shells": {"Cs 5p": {"electrons_per_atom": 5.9, "centre_eV": -10.37, "lower_mark_eV": -10.9, "upper_mark_eV": -10.1}, "U 6d": {"electrons_per_atom": 2.1, "centre_eV": null, "lower_mark_eV": null, "upper_mark_eV": -2.2}, "U 5f": {"electrons_per_atom": 3.1, "centre_eV": -0.81, "lower_mark_eV": -3.2, "upper_mark_eV": -0.4}, "Np 6d": {"electrons_per_atom": 2.0, "centre_eV": null, "lower_mark_eV": null, "upper_mark_eV": -2.5}, "Np 5f": {"electrons_per_atom": 4.1, "centre_eV": -1.38, "lower_mark_eV": -2.8, "upper_mark_eV": -1.1}, "S 3p": {"electrons_per_atom": 4.7, "centre_eV": -3.9, "lower_mark_eV": -4.9, "upper_mark_eV": -3.2}}, "states_at_the_fermi_level_per_eV_per_atom": 0.17, "mean_states_per_eV_per_atom_in_ranges_from_the_fermi_level": {"−1.5 to 0 eV": 0.58, "−0.3 to 0 eV": 0.15, "0 to 0.3 eV": 0.15, "0 to 1.5 eV": 0.92}, "shares_at_the_fermi_level_percent": {"U 6d": 25, "U 5f": 24, "Np 6d": 18, "S 3p": 10, "Np 5f": 4, "the rest": 20}, "states_at_the_fermi_level_per_eV_per_atom_of_its_element": {"U 6d": 0.33, "U 5f": 0.32, "Np 6d": 0.24, "Np 5f": 0.047, "S 3p": 0.031}}, "ground_state": {"method": "r²SCAN+rVV10", "program": "our DFT code", "energy_above_hull_meV_per_atom": 0, "magnetic_order": "antiferromagnetic", "kind_of_order_is_decided_in_this_method": false}, "notes_on_the_results": {"notes": ["Part of U 6d lies far down, among the s bands, which pull its lower mark down to −13.7 eV, and can pull its centre too, which comes out at −5.42 eV, so neither is given as a value.", "Part of Np 6d lies far down, among the s bands, which pull its lower mark down to −13.6 eV, and can pull its centre too, which comes out at −5.40 eV, so neither is given as a value.", "Within 1.5 eV of the Fermi level the density of states, per eV and atom and averaged over about 0.1 eV, is highest (2.16) at the upper end of that range. Within 1.5 eV of the Fermi level it is lowest (0.12) at −0.95 eV.", "The remaining notes are on the crystal's structure and ground state.", "The magnetic order is undecided, since the lowest states are too close to rank with confidence."]}, "run_times": {"this_property": ["Our DFT code, r²SCAN+rVV10 single point with density of states (16 atoms, 135 k-points, 576-point k-mesh for the density of states, spin-polarised): 8.7 min on 16 vCPUs (AMD EPYC)."]}}